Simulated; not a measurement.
{"formula": "Na5VCl8", "space_group": "Cmmm", "property": "magnetocrystalline anisotropy and orbital moments", "method": {"name": "r²SCAN with spin–orbit coupling, in the projected form, by second variation", "program": "dft", "known_error": "Our tests hardly cover such a crystal, and so don't give its error. r²SCAN has no unique form for spins that can tilt. On 60 random magnets with small cells, in the DFT code but with older PAW data and coarser k-meshes, the spin–orbit part in its multicollinear form, which we trust less, differed from the projected form's by a median of 21%, and had the other sign for 6. In the projected form, second variation came within 10% of self-consistent runs for 56 of the 58 of those that had both."}, "notes": ["These values belong to the calculated collinear order, which may well not be the real one, and another order would have others.", "The anisotropy is for 0 K, and includes the dipolar energy. We haven't tested the orbital moments against measurements.", "The remaining notes are on the crystal's structure and ground state.", "In our tests on five chlorides and bromides, the gap in r²SCAN with a U was up to 1.5 eV too narrow.", "r²SCAN+U+rVV10 can choose the wrong magnetic order, or give one to a crystal that really has none."], "caution": "Some of these results are doubtful; see the notes after them.", "values": {"anisotropy_constant_MJ_per_m3": 0.0004, "anisotropy_energy_meV_per_magnetic_atom": 0.0008, "hard_axis": "b", "direction_is_clear_of_the_known_error": false, "spin_magnetisation_T": 0.07, "orbital_moments_μB": {"spins along a": {"V": -0.036}, "spins along c": {"V": -0.036}}}, "structure": {"cell": {"a": 7.731, "b": 11.037, "c": 7.814}, "sites": [["Na", "2a", 0, 0, 0], ["Na", "8m", 0.25, 0.25, 0.2447], ["V", "2d", 0, 0, 0.5], ["Cl", "4i", 0, 0.2464, 0], ["Cl", "4j", 0, 0.2225, 0.5], ["Cl", "8o", 0.2195, 0, 0.2856]], "relaxed_in": "r²SCAN+U+rVV10 (U = 1 eV on V)", "starting_structure": "a calculated one, made by putting other elements into a structure from the Materials Project or the Crystallography Open Database and relaxing it with the learned potential PET-OMat"}, "ground_state": {"method": "r²SCAN+U+rVV10", "program": "dft", "energy_above_hull_meV_per_atom": 7, "magnetic_order": "ferromagnetic", "kind_of_order_is_decided_in_this_method": false}, "notes_on_the_results": {"notes": ["These values may be far off, even in sign, since it is an insulator whose V has 2 of one spin's d orbitals, and none of the other's, over 80% full.", "Spin–orbit coupling is added to the collinear state by second variation. In r²SCAN the spin moments within atomic spheres are V 1.75 μB. This calculation leaves out the U, so its moments and gap differ from the ground state's. Without spin–orbit coupling, and on a rough k-mesh, the gap is about 1.0 eV.", "The easiest direction comes out as a. Spins along c cost 0.0008 meV per magnetic atom more, and along b, the hardest, 0.2061. The barrier between the first two is K = 0.0004 MJ/m³. K is less than semilocal functionals usually miss by in an insulator, so which direction is easier isn't settled.", "In meV per magnetic atom, the energy along c less that along a is made of −0.0002 from spin–orbit coupling in second variation and +0.0011 from the dipolar fields between the atoms (without a sample's shape). Half the change in each element's spin–orbit energy is Na +0.0000, V +0.0002, Cl −0.0004. That splits what two elements cause together equally between them, and would add up to the first part if second order were exact.", "Orbital moments are means over a site's atoms, projected on orthogonalised (Löwdin) atomic orbitals, in second variation, and positive where parallel to the atom's spin.", "The anisotropy field 2|K|/M would be 0.0145 T and the hardness 0.32, but no field, magnetic hardness or energy product is given as a value, since K's sign isn't settled.", "The dipolar part is summed over the spin density of the run without spin–orbit coupling. It leaves out each atom's field on itself, taking an atom to be all the points that lie nearest to it. With touching spheres as the atoms, it would be +0.0010 meV per magnetic atom, in place of +0.0011.", "In its projected form, r²SCAN sees the spin density only along the direction that is being tested, so a tilt of the spins away from that direction has no exchange field.", "The finest k-mesh has 288 points, with a smearing of 0.05 eV. The directions are compared by their free energies at that smearing. The PAW data and the cutoff, of 429 eV, are the defaults of the DFT code.", "The remaining notes are on the crystal's structure and ground state.", "The magnetic order is undecided, since the lowest states are too close to rank with confidence.", "The gap depends on the order: in r²SCAN+U+rVV10 and on the same k-points, another state, with opposed spins and no net moment, has a gap that is 0.11 eV wider."]}, "run_times": {"this_property": ["r²SCAN single point (14 atoms, 36 k-points, spin-polarised): 24 s on 4 vCPUs (Intel Xeon).", "NumPy and SciPy, dipolar sum over the spin density: 19 s on 4 vCPUs (Intel Xeon).", "r²SCAN single point with force-theorem magnetic anisotropy, continued from the converged state, 2 runs (14 atoms, 36 k-points, spin-polarised): 67 s and 3.0 min (288-point k-mesh for the non-self-consistent bands) on 4 vCPUs (Intel Xeon).", "Together these used 19 vCPU-minutes."]}}